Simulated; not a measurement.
{"material": "V₃Sn on Ga₂AsSb(001)", "family": "metallic compounds on III–V and II–VI semiconductors", "design": {"semiconductor": "Ga2AsSb", "face": "(001)", "contact": "V3Sn"}, "name": "V₃Sn on Ga₂AsSb(001)", "semiconductor": "Ga2AsSb", "semiconductor_face": "(001)", "contact": "V3Sn", "contact_structure": "relaxed from COD 1540204", "contact_space_group": "Pm-3n", "spin": "none, so any magnetic order is left out", "terminating_element": null, "segregated_element": null, "method": "Periodic cells of alternating semiconductor and contact, each with two interfaces and its own orientation of the contact, which takes the strain. The learned potential PET-MAD chose each cell's endings and arrangement. Our DFT code then relaxed all but the semiconductor's middle in r²SCAN (PAW, 480 eV). A barrier joins r²SCAN's Fermi level to the bulk's HSE06 band edges through the electrostatic potential in that middle, with spin–orbit coupling in the valence edge. It and the interface energy are means of the cell's two interfaces. The interface energy is against the bulk semiconductor and the strained contact, whose strain energy is the learned potential's, at the chemical potentials given, which are in the middle of any range that is left free, and against the pure element for any added atoms. That with no reservoir has each cell at the potentials that favour it least, of those that the two crystals allow with the difference between the two mixed elements held as given. A relaxation has settled once its forces are under 0.12 eV/Å and the next step promises under 0.03 eV, or once they are under 0.35 eV/Å and two steps have gained under 0.03 eV.", "check_against_measurements": {"summary": "This method failed its comparison with measurements on such contacts. Against 47 published barriers of cleanly laid contacts on III–V crystals, nearly all pure metals and two on an antimony-covered face, it was 0.30 eV off (root mean square), and 0.19 eV too low on average. The difference between two contacts on one crystal was 0.22 eV off, which is worse than the 0.17 eV of predicting none, though the difference between two semiconductors under one metal did beat that. These compounds, the ordered alloys and interface energies are unchecked. So these values are this method's, and aren't known to be a real contact's.", "properties": {}}, "notes": ["arsenic's chemical potential is against its layers as r²SCAN relaxed them, which lie much further apart than in grey arsenic", "every interface is clean and at 0 K; the search lets the outer 3 to 4 Å of each crystal mix, which for a reactive metal can take up most or all of the contact, as that may be only 11 Å thick", "the search is short and can miss the lowest arrangement, and the barriers have no image lowering or band bending", "the k-mesh is shifted to leave out the zone's centre, so states at a band's very edge aren't sampled; a negative barrier means that the Fermi level lies in the band, and its size is rough", "VASP supplied the band edges' small steps from the k-mesh to the true extrema, and the spin–orbit shift", "the two mixed elements' chemical potentials differ as the energies of formation of GaAs and GaSb do, or as nearly as the contact allows", "Ga₂AsSb is an ordered crystal, which stands for the alloy with equal parts", "a parent compound's calculated gap is 0.2 to 0.4 eV too narrow, so this crystal's is probably narrower than the real alloy's"], "caution": "Some of these results are doubtful; see the notes after them.", "electron_barrier_eV": 0.21, "hole_barrier_eV": 0.2, "hse06_band_gap_eV": 0.41, "interface_energy_J_per_m2": 0.61, "interface_energy_with_no_reservoir_J_per_m2": 0.79, "values_are": "means over the cells", "cells_without_a_result": 0, "barrier_standard_error_eV": 0.21, "barrier_standard_error_is": "from the difference between a cell's two interfaces", "chemical_potentials_against_the_elements_eV": {"Ga": -0.2, "As": -0.63, "Sb": -0.2, "V": -0.09, "Sn": -0.27}, "cells": [{"contact_face": "(110)", "contact_strains_percent": [3.6, -2.3], "area_angstrom2": 104.6, "formula": "As28Ga47Sb24Sn19V72", "electron_barrier_eV": 0.21, "hole_barrier_eV": 0.2, "interface_energy_J_per_m2": 0.61, "rough_electron_barriers_at_the_semiconductors_upper_and_lower_faces_from_the_field_in_its_middle_eV": [0.42, 0.01], "depth_of_the_deepest_atom_whose_bonding_differs_from_the_bulks_angstrom": 5.8, "k_mesh": [4, 2, 1], "largest_force_eV_per_angstrom": 0.084, "relaxation_settled": true, "thickest_mixed_layer_angstrom": 1.6, "contact_atoms": 91, "contact_atoms_over_3.6_angstrom_from_the_semiconductors": 54, "structure_from_the_learned_potential": {"lattice_angstrom": [[8.351, 0.0, 0.0], [0.0, 12.527, 0.0], [-0.727, -3.644, 36.744]], "species": ["Sn", "Sn", "Sn", "Sn", "Sn", "Sn", "V", "V", "V", "V", "V", "V", "V", "V", "V", "V", "V", "V", "V", "V", "V", "V", "V", "V", "As", "As", "As", "As", "As", "As", "Ga", "Ga", "Ga", "Ga", "Ga", "Ga", "Sb", "Sb", "Sb", "Sb", "Sb", "Sb", "Ga", "Ga", "Ga", "Ga", "Ga", "Ga", "As", "As", "As", "As", "As", "As", "Ga", "Ga", "Ga", "Ga", "Ga", "Ga", "Sb", "Sb", "Sb", "Sb", "Sb", "Sb", "Ga", "Ga", "Ga", "Ga", "Ga", "Ga", "As", "As", "As", "As", "As", "As", "Ga", "Ga", "Ga", "Ga", "Ga", "Ga", "Sb", "Sb", "Sb", "Sb", "Sb", "Sb", "Ga", "Ga", "Ga", "Ga", "Ga", "Ga", "As", "As", "As", "As", "As", "As", "Ga", "Ga", "Ga", "Ga", "Ga", "Ga", "Sb", "Sb", "Sb", "Sb", "Ga", "Sb", "Sb", "Sn", "Ga", "Ga", "Ga", "Ga", "As", "As", "As", "As", "V", "V", "V", "V", "V", "V", "V", "V", "V", "V", "V", "V", "V", "V", "V", "V", "V", "V", "Sn", "Sn", "Sn", "Sn", "Sn", "Sn", "V", "V", "V", "V", "V", "V", "V", "V", "V", "V", "V", "V", "V", "V", "V", "V", "V", "V", "Sn", "Sn", "Sn", "Sn", "Sn", "Sn", "V", "V", "V", "V", "V", "V", "V", "V", "V", "V", "V", "V", "V", "V", "V", "V", "V", "V"], "cartesian_positions_angstrom": [[5.551, 6.239, -16.692], [6.989, 10.481, -16.696], [2.759, 10.42, -16.629], [8.34, 2.073, -16.603], [1.427, 6.294, -16.62], [4.189, 2.106, -16.599], [7.599, 7.843, -15.89], [4.939, 8.878, -15.887], [4.802, 11.999, -15.783], [7.733, 4.712, -15.775], [2.001, 3.667, -15.716], [2.179, 0.518, -15.712], [4.867, 4.2, -14.951], [7.679, 12.511, -14.944], [0.697, 10.421, -14.85], [2.098, 8.358, -14.795], [3.49, 6.295, -14.847], [6.267, 2.094, -14.738], [6.212, 6.768, -14.111], [6.336, 9.956, -14.113], [3.457, 10.93, -14.005], [0.734, 5.792, -13.996], [0.64, 2.658, -13.983], [3.551, 1.537, -13.978], [8.204, 8.308, -13.56], [4.34, 8.405, -13.56], [5.58, 12.37, -13.467], [6.955, 4.343, -13.46], [2.788, 4.151, -13.444], [1.403, 0.033, -13.439], [6.271, 2.091, -12.155], [1.714, 10.165, -12.176], [2.468, 6.547, -12.169], [2.09, 2.1, -11.766], [6.518, 6.403, -11.67], [6.005, 10.319, -11.673], [4.272, 2.096, -10.296], [8.261, 2.09, -10.292], [0.357, 6.278, -10.272], [3.821, 10.435, -10.271], [4.296, 6.282, -10.239], [8.233, 10.429, -10.245], [0.038, 4.2, -8.693], [4.14, 12.515, -8.696], [4.142, 8.367, -8.658], [0.038, 8.346, -8.66], [0.013, 12.521, -8.663], [4.167, 4.188, -8.663], [6.246, -0.006, -7.317], [6.283, 4.189, -7.314], [6.265, 8.357, -7.318], [2.084, 12.556, -7.276], [2.095, 4.157, -7.276], [2.089, 8.356, -7.247], [6.265, 10.434, -5.918], [6.264, 2.092, -5.924], [6.262, 6.28, -5.918], [2.089, 10.453, -5.898], [2.088, 2.094, -5.888], [2.087, 6.261, -5.898], [0.0, 10.439, -4.326], [8.351, 2.088, -4.326], [0.0, 6.264, -4.326], [4.176, 10.439, -4.326], [4.176, 2.088, -4.326], [4.176, 6.264, -4.326], [0.0, 0.0, -2.748], [8.351, 4.176, -2.748], [8.351, 8.351, -2.748], [4.176, 12.527, -2.748], [4.176, 4.176, -2.748], [4.176, 8.351, -2.748], [6.264, 0.0, -1.374], [6.264, 4.176, -1.374], [6.264, 8.351, -1.374], [2.088, 12.527, -1.374], [2.088, 4.176, -1.374], [2.088, 8.351, -1.374], [6.264, 10.439, 0.0], [6.264, 2.088, 0.0], [6.264, 6.264, 0.0], [2.088, 10.439, 0.0], [2.088, 2.088, 0.0], [2.088, 6.264, 0.0], [0.0, 10.439, 1.579], [8.351, 2.088, 1.579], [0.0, 6.264, 1.579], [4.176, 10.439, 1.579], [4.176, 2.088, 1.579], [4.176, 6.264, 1.579], [0.0, 0.0, 3.158], [8.351, 4.176, 3.158], [8.351, 8.351, 3.158], [4.176, 12.527, 3.158], [4.176, 4.176, 3.158], [4.176, 8.351, 3.158], [6.264, 0.0, 4.531], [6.264, 4.176, 4.531], [6.264, 8.351, 4.531], [2.088, 12.527, 4.531], [2.088, 4.176, 4.531], [2.088, 8.351, 4.531], [6.163, 10.48, 5.929], [6.214, 2.086, 6.001], [6.332, 6.268, 5.827], [2.078, 10.477, 5.999], [2.215, 2.085, 5.934], [1.892, 6.267, 5.909], [4.184, 5.474, 7.051], [8.214, 10.147, 7.525], [4.152, 11.081, 7.621], [-0.145, 6.475, 7.799], [4.091, 1.301, 7.379], [0.17, 2.38, 7.684], [2.981, 7.831, 8.799], [5.578, 3.333, 8.607], [5.427, 6.366, 9.167], [0.003, 12.478, 8.757], [5.119, 8.993, 9.964], [-0.589, 4.686, 9.886], [6.168, 0.466, 10.087], [3.17, 4.513, 10.075], [2.195, 0.503, 10.063], [0.731, 8.989, 10.243], [1.36, 6.436, 10.485], [7.16, 10.576, 10.516], [4.133, 2.067, 10.508], [4.141, 11.461, 10.514], [1.258, 2.872, 10.524], [7.188, 7.348, 10.554], [4.064, 6.762, 11.347], [6.928, 2.595, 11.373], [5.48, 4.69, 11.329], [2.859, 8.925, 11.558], [1.417, 11.034, 11.508], [-0.003, 0.529, 11.52], [5.638, 9.445, 12.33], [0.014, 5.209, 12.272], [5.509, 12.546, 12.378], [2.636, 4.176, 12.404], [2.788, 1.052, 12.387], [-0.082, 8.41, 12.469], [6.2, 6.774, 13.087], [4.845, 2.648, 13.132], [2.055, 6.808, 13.172], [0.619, 2.603, 13.202], [7.655, 11.013, 13.232], [3.5, 10.99, 13.222], [6.896, 4.242, 13.986], [1.374, 12.578, 14.059], [4.148, 8.398, 14.007], [6.916, 1.044, 14.06], [1.439, 9.399, 14.062], [4.157, 5.199, 13.998], [4.173, 0.568, 14.88], [6.916, 8.863, 14.844], [1.358, 4.71, 14.844], [5.566, 10.982, 15.0], [-0.058, 6.798, 14.942], [2.76, 2.616, 14.954], [5.554, 3.09, 15.764], [-0.0, 11.468, 15.849], [2.768, 7.281, 15.795], [-0.046, 2.137, 15.828], [2.731, 10.501, 15.832], [5.523, 6.331, 15.75], [2.066, 0.542, 16.662], [4.834, 8.883, 16.641], [7.613, 4.712, 16.613], [6.243, 0.538, 16.678], [0.665, 8.884, 16.645], [3.459, 4.712, 16.618], [4.125, 2.14, 17.463], [6.909, 10.484, 17.508], [1.343, 6.313, 17.474], [4.17, 11.458, 17.519], [6.952, 7.288, 17.458], [1.377, 3.118, 17.486], [1.364, 10.972, 18.338], [4.121, 6.796, 18.311], [6.964, 2.636, 18.32], [2.755, 8.894, 18.453], [5.539, 4.715, 18.412], [-0.02, 0.53, 18.465], [2.762, 1.011, 19.267], [5.548, 9.396, 19.251], [-0.002, 5.199, 19.227], [5.521, 12.558, 19.276], [-0.027, 8.417, 19.258], [2.733, 4.228, 19.236]]}, "structure_relaxed_in_r2scan": {"lattice_angstrom": [[8.351, 0.0, 0.0], [0.0, 12.527, 0.0], [-0.741, -3.642, 36.702]], "species": ["Sn", "Sn", "Sn", "Sn", "Sn", "Sn", "V", "V", "V", "V", "V", "V", "V", "V", "V", "V", "V", "V", "V", "V", "V", "V", "V", "V", "As", "As", "As", "As", "As", "As", "Ga", "Ga", "Ga", "Ga", "Ga", "Ga", "Sb", "Sb", "Sb", "Sb", "Sb", "Sb", "Ga", "Ga", "Ga", "Ga", "Ga", "Ga", "As", "As", "As", "As", "As", "As", "Ga", "Ga", "Ga", "Ga", "Ga", "Ga", "Sb", "Sb", "Sb", "Sb", "Sb", "Sb", "Ga", "Ga", "Ga", "Ga", "Ga", "Ga", "As", "As", "As", "As", "As", "As", "Ga", "Ga", "Ga", "Ga", "Ga", "Ga", "Sb", "Sb", "Sb", "Sb", "Sb", "Sb", "Ga", "Ga", "Ga", "Ga", "Ga", "Ga", "As", "As", "As", "As", "As", "As", "Ga", "Ga", "Ga", "Ga", "Ga", "Ga", "Sb", "Sb", "Sb", "Sb", "Ga", "Sb", "Sb", "Sn", "Ga", "Ga", "Ga", "Ga", "As", "As", "As", "As", "V", "V", "V", "V", "V", "V", "V", "V", "V", "V", "V", "V", "V", "V", "V", "V", "V", "V", "Sn", "Sn", "Sn", "Sn", "Sn", "Sn", "V", "V", "V", "V", "V", "V", "V", "V", "V", "V", "V", "V", "V", "V", "V", "V", "V", "V", "Sn", "Sn", "Sn", "Sn", "Sn", "Sn", "V", "V", "V", "V", "V", "V", "V", "V", "V", "V", "V", "V", "V", "V", "V", "V", "V", "V"], "cartesian_positions_angstrom": [[5.58, 6.224, -16.658], [6.951, 10.499, -16.663], [2.793, 10.401, -16.581], [8.378, 2.054, -16.572], [1.39, 6.322, -16.572], [4.153, 2.138, -16.575], [7.562, 7.889, -15.853], [4.969, 8.836, -15.851], [4.773, 12.057, -15.745], [7.76, 4.664, -15.743], [1.966, 3.708, -15.689], [2.214, 0.487, -15.691], [4.849, 4.2, -14.92], [7.684, 12.52, -14.923], [0.675, 10.412, -14.853], [2.093, 8.363, -14.746], [3.506, 6.312, -14.846], [6.265, 2.098, -14.772], [6.212, 6.765, -14.065], [6.328, 9.958, -14.067], [3.469, 10.893, -13.927], [0.714, 5.829, -13.921], [0.567, 2.657, -13.897], [3.618, 1.539, -13.896], [8.193, 8.325, -13.52], [4.345, 8.398, -13.519], [5.581, 12.363, -13.44], [6.955, 4.357, -13.438], [2.759, 4.146, -13.427], [1.423, 0.048, -13.428], [6.263, 2.097, -12.192], [1.726, 10.201, -12.159], [2.453, 6.516, -12.152], [2.089, 2.097, -11.733], [6.428, 6.422, -11.622], [6.1, 10.296, -11.624], [4.283, 2.077, -10.333], [8.245, 2.108, -10.334], [0.302, 6.268, -10.294], [3.874, 10.445, -10.296], [4.219, 6.277, -10.208], [8.312, 10.436, -10.212], [0.021, 4.199, -8.702], [4.155, 12.513, -8.701], [4.121, 8.387, -8.654], [0.055, 8.326, -8.656], [0.049, 12.552, -8.675], [4.127, 4.159, -8.673], [6.27, -0.006, -7.331], [6.259, 4.186, -7.331], [6.264, 8.354, -7.33], [2.105, 12.567, -7.274], [2.07, 4.14, -7.274], [2.088, 8.354, -7.235], [6.269, 10.432, -5.925], [6.264, 2.09, -5.932], [6.257, 6.275, -5.925], [2.088, 10.459, -5.899], [2.088, 2.09, -5.881], [2.088, 6.248, -5.899], [0.0, 10.439, -4.326], [8.351, 2.088, -4.326], [0.0, 6.264, -4.326], [4.176, 10.439, -4.326], [4.176, 2.088, -4.326], [4.176, 6.264, -4.326], [0.0, 0.0, -2.748], [8.351, 4.176, -2.748], [8.351, 8.351, -2.748], [4.176, 12.527, -2.748], [4.176, 4.176, -2.748], [4.176, 8.351, -2.748], [6.264, 0.0, -1.374], [6.264, 4.176, -1.374], [6.264, 8.351, -1.374], [2.088, 12.527, -1.374], [2.088, 4.176, -1.374], [2.088, 8.351, -1.374], [6.264, 10.439, 0.0], [6.264, 2.088, 0.0], [6.264, 6.264, 0.0], [2.088, 10.439, 0.0], [2.088, 2.088, 0.0], [2.088, 6.264, 0.0], [0.0, 10.439, 1.579], [8.351, 2.088, 1.579], [0.0, 6.264, 1.579], [4.176, 10.439, 1.579], [4.176, 2.088, 1.579], [4.176, 6.264, 1.579], [0.0, 0.0, 3.158], [8.351, 4.176, 3.158], [8.351, 8.351, 3.158], [4.176, 12.527, 3.158], [4.176, 4.176, 3.158], [4.176, 8.351, 3.158], [6.264, 0.0, 4.531], [6.264, 4.176, 4.531], [6.264, 8.351, 4.531], [2.088, 12.527, 4.531], [2.088, 4.176, 4.531], [2.088, 8.351, 4.531], [6.153, 10.47, 5.939], [6.197, 2.084, 5.997], [6.329, 6.271, 5.853], [2.114, 10.477, 6.021], [2.219, 2.097, 5.947], [1.895, 6.258, 5.906], [4.174, 5.475, 7.081], [8.234, 10.073, 7.51], [4.178, 11.126, 7.614], [-0.134, 6.627, 7.78], [4.117, 1.331, 7.364], [0.189, 2.32, 7.663], [2.963, 7.85, 8.846], [5.578, 3.313, 8.632], [5.405, 6.369, 9.202], [0.014, 12.453, 8.786], [5.134, 8.998, 9.941], [-0.611, 4.696, 9.901], [6.142, 0.49, 10.119], [3.154, 4.518, 10.095], [2.209, 0.469, 10.081], [0.74, 9.025, 10.251], [1.35, 6.438, 10.476], [7.174, 10.633, 10.45], [4.079, 2.102, 10.53], [4.147, 11.435, 10.564], [1.264, 2.837, 10.456], [7.178, 7.377, 10.544], [4.054, 6.792, 11.385], [6.891, 2.608, 11.42], [5.463, 4.693, 11.357], [2.858, 8.955, 11.556], [1.388, 11.041, 11.536], [-0.016, 0.556, 11.518], [5.598, 9.437, 12.324], [0.019, 5.219, 12.27], [5.436, 12.598, 12.392], [2.583, 4.266, 12.414], [2.802, 1.03, 12.395], [-0.132, 8.455, 12.446], [6.209, 6.768, 13.096], [4.787, 2.691, 13.164], [2.009, 6.872, 13.186], [0.636, 2.606, 13.187], [7.584, 11.044, 13.211], [3.481, 10.985, 13.258], [6.887, 4.207, 13.985], [1.329, 12.559, 14.051], [4.154, 8.388, 14.006], [6.902, 1.086, 14.056], [1.378, 9.464, 14.074], [4.127, 5.263, 13.998], [4.152, 0.576, 14.872], [6.905, 8.88, 14.822], [1.342, 4.73, 14.807], [5.548, 10.998, 15.039], [-0.075, 6.826, 14.985], [2.722, 2.628, 14.999], [5.543, 3.11, 15.785], [-0.03, 11.466, 15.847], [2.753, 7.3, 15.824], [-0.06, 2.153, 15.828], [2.721, 10.494, 15.854], [5.499, 6.334, 15.766], [2.042, 0.54, 16.663], [4.831, 8.895, 16.65], [7.605, 4.726, 16.615], [6.227, 0.559, 16.679], [0.644, 8.897, 16.66], [3.429, 4.721, 16.62], [4.097, 2.153, 17.458], [6.887, 10.507, 17.504], [1.323, 6.33, 17.479], [4.166, 11.472, 17.502], [6.94, 7.29, 17.449], [1.36, 3.114, 17.482], [1.348, 10.983, 18.305], [4.103, 6.81, 18.266], [6.949, 2.649, 18.284], [2.746, 8.898, 18.472], [5.518, 4.723, 18.423], [-0.043, 0.542, 18.487], [2.739, 1.056, 19.276], [5.536, 9.425, 19.272], [-0.015, 5.239, 19.24], [5.513, 12.539, 19.284], [-0.04, 8.38, 19.275], [2.715, 4.196, 19.245]]}}], "notes_on_the_results": {"notes": ["in cell 1 the two interfaces together are rich in the semiconductor's anions, as the search could choose among a face's endings and add atoms; a real contact with fewer to draw on could have another barrier", "at electron barriers under 0.19 eV the Fermi level is inside r²SCAN's own conduction band, whose electrons may hold the barrier up", "in its cell the two crystals have mixed, so the interface isn't abrupt: the barrier there is that of the mixed layer found, and not of the contact's own crystal and face, and the interface energy includes the heat of that reaction, as far as this thin cell and short search let it go", "the search could add or remove atoms at the chemical potentials given, as if from a reservoir, and the interface energy includes what that gained; had the two crystals been their only source, with pure elements left over or the alloy's proportions shifted, the same cells would give 0.79 J/m², or less if those elements reacted in turn", "along (001) this ordered alloy is a stack of pure planes, and the search tried only three of each face's four endings, so which parent compound's layer meets the contact, and a surplus of up to a plane, may come from that limit or from only a slight preference"]}, "run_times": ["structure search with the learned potential PET-MAD, 2 runs (170 to 190 atoms): 898 to 1,536 s each on 16 vCPUs (AMD EPYC).", "r²SCAN relaxation in our DFT code (190 atoms): 273 s on 60 vCPUs (Intel Xeon).", "r²SCAN single point in our DFT code (190 atoms): 683 s on 60 vCPUs (Intel Xeon)."]}